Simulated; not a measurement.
{"formula": "Pd5GaTe", "space_group": "P4/mmm", "property": "optical response and colour of a metal", "method": {"name": "r²SCAN", "program": "dft", "known_error": "In our tests on 21 metals, its reflectance near 633 nm missed the measured one by 4 percentage points in the median, but by 19 to 28 in copper, TiN and AuAl₂, and in an earlier test by 38 in VN."}, "notes": ["The spectrum is that of independent particles, without local fields or spin–orbit coupling. The free electrons' damping isn't calculated, but taken as 0.1 eV. The transitions between bands are smeared by 0.1 eV, and their lifetimes, which would smooth peaks and dips, are left out.", "A reflectance is a flat surface's at normal incidence, and the colour is that of its mirror reflection in daylight. They and ε are means over polarisations. The film is free-standing and has that mean ε, and the sunlight is AM1.5G. The sphere is far smaller than the wavelength, and a value for a range is a mean over photon energy.", "The lowest plasmon is taken as the first energy at which ε₁ rises through zero with an ε₂ under 2, or under 5 if that zero is sharp."], "values": {"unscreened_plasma_energy_of_free_electrons_eV": 3.46, "polarisation_of_plasmon_and_onset": "none, as they are those of the mean ε", "lowest_plasmon_eV": null, "interband_onset_eV": null, "reflectance_percent": {"450 nm": 59, "550 nm": 63, "633 nm": 68, "650 nm": 68}, "permittivity_at_633_nm": {"ε1": -13, "ε2": 26}, "interband_ε2": {"0.5 eV": 64, "0.75 eV": 44, "1 eV": 40, "1.25 eV": 38, "1.5 eV": 42, "2 eV": 24, "3 eV": 9.8, "5 eV": 6.1}, "plasmonic_quality_−ε1/ε2_at_633_nm": 0.53, "colour_CIELAB": {"L*": 84, "a*": 3, "b*": 5, "C*": 5}, "sunlight_absorbed_by_an_opaque_piece_percent": 37, "daylight_through_a_10_nm_film_percent": 23, "width_of_hyperbolic_range_eV": 0.0, "absorption_of_a_small_sphere_in_water_um2_per_um3": {"400 to 700 nm": 17, "700 to 1350 nm": 3.4}, "mean_interband_ε2_from_800_to_2500_nm": 44}, "structure": {"cell": {"a": 4.015, "c": 7.279}, "sites": [["Pd", "1a", 0, 0, 0], ["Pd", "4i", 0, 0.5, 0.253], ["Ga", "1c", 0.5, 0.5, 0], ["Te", "1b", 0, 0, 0.5]], "relaxed_in": "r²SCAN", "starting_structure": "a calculated one, made by putting other elements into a structure from the Materials Project or the Crystallography Open Database and relaxing it with the learned potential PET-OMat"}, "ground_state": {"method": "r²SCAN", "program": "dft", "energy_above_hull_meV_per_atom": 21, "magnetic_order": "none"}, "notes_on_the_results": {"notes": ["The free electrons' plasma energy is 3.46 eV (3.4 across c and 3.5 along c). The mean ε₁ first rises through zero at 0.41 eV, but with an ε₂ of 64 that is too damped to count as a plasmon. The mean ε has no plasmon up to 24 eV.", "Up to 8 eV, the mean ε₂ of the transitions between bands has a local peak of 70 at 0.6 eV. It is already over 1 at 0.3 eV, the lowest energy that is looked at, so no onset is given.", "At 633 nm, depending on the polarisation, it reflects 65% across c and 74% along c, a contrast of 9 points.", "Between 0.5 and 5 eV, a small sphere of it in water absorbs with its most prominent peak at 3.65 eV, where its cross-section for each volume is 61 μm² per μm³ and ε is −2.5 + 5.1i for the polarisation that absorbs most. The sphere's plasmon needs ε₁ near −3.5 and a small ε₂.", "From 6.37 eV to 8 eV, the highest that is looked at, ε₁ is negative for one polarisation and positive for another, and that is the widest of several such stretches. But to count as hyperbolic it has to be larger in size than ε₂ in both, and no such range is 0.05 eV wide. Within that stretch it comes nearest at 7.33 eV, where ε is 0.50 + 4.1i across c and −0.51 + 4.1i along c."]}, "run_times": {"this_property": ["r²SCAN single point with independent-particle optics (7 atoms, 486 k-points, 122 bands, k·p interpolation between the k-points): 87 s on 4 vCPUs (AMD EPYC)."]}}